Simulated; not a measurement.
{"formula": "Cr2CoP3", "space_group": "Pm", "property": "Bader charges", "method": {"name": "r²SCAN, with Bader's analysis of the density", "program": "our DFT code", "known_error": "In our tests on over 100 crystals, our DFT code's and VASP's mean charges of an element differed by 0.01 e in the median, and by about 0.3 e at most, in perchlorates, where our DFT code's match a calculation with all the electrons."}, "notes": ["Sites are numbered by element in the order of the structure's list, and are given only where an element's atoms differ by 0.05 e or more.", "A Bader charge is not an oxidation state: in a salt it's usually smaller, and in an alloy it also counts how the atoms share the space.", "Our own script averages the atoms' charges, and gives any maximum of the density on a bond between two like atoms of a non-metal or metalloid to those atoms.", "Electrons between the atoms, as in an electride, count as an atom's unless the density has a maximum there.", "The remaining notes are on the crystal's structure and ground state.", "r²SCAN puts the magnetic metals Cr, Fe and Co too low in energy beside many of their compounds, so one that has been made can seem unstable, most of all where that element is among its competing phases.", "r²SCAN can give a metal moments that are too large, or that the real one lacks, and can choose the wrong order."], "caution": "The crystal's structure or ground state is in some doubt; see the notes after the results.", "structure": {"cell": {"a": 5.267, "b": 3.2, "c": 17.644, "beta": 90.2}, "sites": [["Cr", "1a", 0, 0, 0], ["Cr", "1a", 0.0055, 0, 0.3254], ["Cr", "1a", 0.0013, 0, 0.663], ["Cr", "1a", 0.5008, 0, 0.0332], ["Cr", "1a", 0.507, 0, 0.359], ["Cr", "1a", 0.504, 0, 0.6958], ["Cr", "1b", 0.9949, 0.5, 0.5279], ["Cr", "1b", 0.993, 0.5, 0.8654], ["Co", "1b", 0.5011, 0.5, 0.4967], ["Co", "1b", 0.5002, 0.5, 0.8342], ["Co", "1b", 0.5006, 0.5, 0.1636], ["Co", "1b", 1, 0.5, 0.1953], ["P", "1a", 0.1886, 0, 0.1244], ["P", "1a", 0.2043, 0, 0.4526], ["P", "1a", 0.2004, 0, 0.7893], ["P", "1a", 0.6799, 0, 0.9095], ["P", "1a", 0.6823, 0, 0.5718], ["P", "1a", 0.6927, 0, 0.2335], ["P", "1b", 0.3126, 0.5, 0.2806], ["P", "1b", 0.3094, 0.5, 0.6177], ["P", "1b", 0.308, 0.5, 0.9552], ["P", "1b", 0.8117, 0.5, 0.0776], ["P", "1b", 0.8112, 0.5, 0.4053], ["P", "1b", 0.8091, 0.5, 0.7423]], "relaxed_in": "r²SCAN", "starting_structure": "a calculated one from the Materials Project"}, "values": {"mean_charges_e": {"Cr": 0.93, "Co": 0.25, "P": -0.7}, "charges_of_unlike_sites_e": {"Cr1": 0.88, "Cr2": 0.95, "Cr3": 0.9, "Cr4": 0.94, "Cr5": 0.95, "Cr6": 0.95, "Cr7": 0.94, "Cr8": 0.95, "P1": -0.48, "P2": -0.72, "P3": -0.73, "P4": -0.7, "P5": -0.7, "P6": -0.48, "P7": -0.7, "P8": -0.81, "P9": -0.8, "P10": -0.68, "P11": -0.83, "P12": -0.82}, "mean_basin_volumes_Å3": {"Cr": 9.3, "Co": 9.9, "P": 15.2}}, "ground_state": {"method": "r²SCAN", "program": "our DFT code", "energy_above_hull_meV_per_atom": 48, "magnetic_order": "antiferromagnetic"}, "notes_on_the_results": {"notes": ["The remaining notes are on the crystal's structure and ground state.", "In its magnetic order, a distortion shifts atoms by up to 0.03 Å, which is averaged out in the structure that is given."]}, "run_times": {"this_property": ["Our DFT code, r²SCAN single point with Bader charges (48 atoms, 168 k-points, spin-polarised): 26 min on 16 vCPUs (AMD EPYC)."]}}